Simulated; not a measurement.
{"title": "Electromigration barriers: the Zr adatom on ZrSi(010)", "crystal": {"formula": "ZrSi", "structure": "CrB type", "space group": "Cmcm (63)", "r²SCAN conventional cell's edges in Å, and its angles": [3.769, 9.945, 3.76, 90.0, 90.0, 90.0]}, "face": "An ideal cut, bare and relaxed, with no search for a reconstruction or segregation. It has Si outermost. Of this plane's 4 ideal cuts it's the lowest in r²SCAN, at the exact composition. Those cuts are all between whole layers. A face with only part of its top layer wasn't among them, and can be lower.", "method": "Plane-wave PAW DFT, in a periodic slab of 64 atoms, 8.4 Å thick, with its lowest layers held, about 15 Å of vacuum and a dipole correction, at the perfect crystal's lattice at 0 K, with no spin–orbit coupling or zero-point energy. The learned potential PET-MAD proposed the starting structures, and gives none of the values. Structures and vibrations are r²SCAN's, without spin, with 0.25 eV of Gaussian smearing and k-points about 0.21 Å⁻¹ apart. Energies are single points on an interpolated mesh that is twice as fine, extrapolated from 0.15 eV of smearing to none, each with a search for lower electronic and magnetic states at 0.42 Å⁻¹. PBEsol and RPBE take those structures, scaled to their own volumes of the crystal. The smooth cutoff's middle is 360 eV in r²SCAN and 360 eV in the others.", "lab_check": "This method missed its lab check. The main method differed from 11 measured barriers of a metal's own adatom, on faces of Al, Cu, Ir, Rh and W, by 22% on average (9 too high), and gave no value for 1 more. Our limit for passing is 20%. Vacancies, formation energies and compounds' faces are unchecked.", "our_tests": "In r²SCAN, on pure metals, larger slabs moved 47 defects' easiest barriers on average by 5% of their mean size (0.29 eV at most, and 8 by over 10%), their formation energies by 10% (0.22 eV, and 22), and 39 activation energies by 4% (0.28 eV, and 7). Denser k-points moved barriers and activation energies by under 1% on average, and δD's prefactor by up to twofold. Compounds' faces weren't tested so. A search can miss a lower form or route. ", "about": "As this defect travels it carries 1 Zr atom with it. A migration barrier is the highest saddle of the lowest route found on which the defect advances without end, over the lowest form that has the same atoms, which needn't lie on that route. How much it carries depends on its number too, so the activation energy adds its formation energy, with atoms taken from or given to the bulk. That is an effective energy at 300 °C, with the chemical potentials that the bulk's single defects set at the exact composition. δD is its number per area in equilibrium, with its vibrations' entropy, times its diffusion coefficient and an atom's volume, on a terrace with no steps or thermal expansion. Neither δD nor the activation energy is given where it forms for under 0.15 eV in this slab, since a face with so cheap a defect wouldn't stay as it was cut. Rates are from classical harmonic transition-state theory, with the forms in equilibrium with each other, and are poor for barriers under about 0.15 eV. All methods use r²SCAN's vibrations of all the free atoms, in which any mode under 0.5 THz counts as that, but for a saddle's unstable one. Diffusion is that of a walk on the listed hops. A hop with no prefactor of its own takes that of r²SCAN's limiting one, and a form with no vibrations of its own takes the entropy of r²SCAN's lowest. The walk's count of parallel paths can be threefold off. The temperatures stand for a working chip, an accelerated test and the hottest step in making its wiring, at zero pressure. The current's force isn't calculated here. Lengths are in Å, volumes in Å³, charges in e and moments in μB. Bader charges are rough, and are left out where the program found their basins unstable.", "search": {"about": "The potential tried the extra atom's hops, alone and in exchange with a neighbour. The defect could have at most two further misplaced atoms or empty sites, within about 5 Å, and no deeper than 1.6 Å. That width left out its displaced neighbours. It sought no saddle over 7 eV. r²SCAN screened the likely hops by single points, and refined the lowest routes by climbing-image elastic bands.", "on the potential": {"forms": 5, "elastic bands": 25}, "in r²SCAN": {"single points": 6, "relaxations": 5, "elastic bands": 6}}, "supercell": [[7.5203, -7.5379, 0.0], [7.5203, 7.5379, 0.0], [0.0, 0.0, 23.0]], "top layers of the clean face, in r²SCAN": {"Si": {"mean Bader charge": -1.45}, "Zr": {"mean Bader charge": 1.44}}, "forms, with energies over each method's lowest": [{"form": 1, "energy, eV": {"r²SCAN": 0.0, "PBEsol": 0.0, "RPBE": 0.0}, "in r²SCAN": {"parts": [{"part": "Zr adatom", "height over the top": 1.61, "straight beneath": "Zr, 2.5 down", "neighbours": {"Zr": "1 at 2.55", "Si": "2 at 2.78, 2 at 3.15"}, "Bader charge": 1.05, "moment": 0.84}], "structure": {"elements, in order": "Si8Zr8Si24Zr25", "positions": [[8.4603, -5.6534, 6.5], [4.7002, -1.8845, 6.5], [4.7002, 1.8845, 6.5], [12.2205, -1.8845, 6.5], [8.4603, -1.8845, 6.5], [8.4603, 1.8845, 6.5], [8.4603, 5.6534, 6.5], [12.2205, 1.8845, 6.5], [2.8201, 0.0, 7.1681], [6.5803, -3.769, 7.1681], [6.5803, 0.0, 7.1681], [6.5803, 3.769, 7.1681], [10.3404, -3.769, 7.1681], [10.3404, 0.0, 7.1681], [10.3404, 3.769, 7.1681], [14.1006, 0.0, 7.1681], [2.8434, -0.0027, 9.8945], [0.9398, -0.0127, 11.3677], [2.766, 1.8354, 14.9819], [6.5793, -3.7768, 9.9318], [4.6981, -3.7632, 11.5872], [6.5749, -1.8711, 14.8881], [6.5826, 0.0022, 9.9206], [4.702, 0.0008, 11.5574], [6.585, 1.8863, 14.8856], [6.5806, 3.7824, 9.9356], [4.7017, 3.7747, 11.5871], [6.6667, 5.7276, 15.0189], [10.3411, -3.7768, 9.9318], [8.4601, -3.7714, 11.5621], [10.3453, -1.8712, 14.8883], [10.3378, 0.0022, 9.9206], [8.4601, 0.0024, 11.5601], [10.3352, 1.8864, 14.8857], [10.3398, 3.7825, 9.9357], [8.4601, 3.7797, 11.5657], [2.733, -1.8101, 15.0187], [14.0769, -0.0027, 9.8945], [12.2182, 0.0008, 11.5574], [6.6338, -5.7022, 14.9819], [8.4602, -5.6552, 9.279], [2.8307, 1.8895, 12.1676], [0.9396, 0.0782, 13.9425], [4.711, -1.8881, 9.2968], [6.5804, -1.8852, 12.1541], [4.6987, -3.7657, 14.3915], [4.7115, 1.8909, 9.2972], [6.5787, 1.8894, 12.1523], [4.7086, 0.0097, 14.3425], [12.2094, -1.8881, 9.2968], [6.5759, 5.6561, 12.1853], [4.7012, 3.7721, 14.3915], [8.4603, -1.8871, 9.3025], [10.3398, -1.8853, 12.1542], [8.46, -3.7413, 14.3471], [8.4603, 1.8906, 9.3014], [10.3415, 1.8895, 12.1523], [8.4601, 0.0013, 14.357], [8.4602, 5.655, 9.2711], [2.8241, -1.8818, 12.1853], [8.46, 3.7625, 14.3446], [12.2089, 1.8909, 9.2972], [6.5692, -5.6485, 12.1676], [12.2115, 0.0097, 14.3427], [0.9408, -0.2607, 16.4702]]}}}], "hops, with energies likewise": [{"hop": 1, "from form": 1, "to form": 1, "moves": ["Zr goes 0.52 Å"], "saddle, eV": {"r²SCAN": -0.03, "PBEsol": -0.03, "RPBE": -0.02}}, {"hop": 2, "from form": 1, "to form": 1, "moves": ["Zr goes 4.29 Å"], "saddle, eV": {"r²SCAN": 0.17, "PBEsol": 0.23, "RPBE": 0.09}, "r²SCAN Vineyard prefactor from form 1, THz": 0.13, "note": "To within 0.15 Å, its saddle is also that of hop 3, and they share its rate in the diffusion."}, {"hop": 3, "from form": 1, "to form": 1, "moves": ["Zr goes 3.25 Å"], "saddle, eV": {"r²SCAN": 0.17, "PBEsol": 0.23, "RPBE": 0.09}, "r²SCAN Vineyard prefactor from form 1, THz": 0.13, "note": "To within 0.15 Å, its saddle is also that of hop 2, and they share its rate in the diffusion."}, {"hop": 4, "from form": 1, "to form": 1, "moves": ["Zr goes 3.76 Å"], "saddle, eV": {"r²SCAN": 0.3, "PBEsol": 0.38, "RPBE": 0.22}, "r²SCAN Vineyard prefactor from form 1, THz": 0.25, "note": "To within 0.15 Å, its saddle is also that of this hop in another orientation, and they share its rate in the diffusion."}], "directions": {"along [001]": {"the hops in one period of r²SCAN's route, each in some orientation and sense": [4], "limiting hop": {"r²SCAN": 4, "PBEsol": 4, "RPBE": 4}, "migration barrier, eV": {"r²SCAN": 0.3, "PBEsol": 0.38, "RPBE": 0.22, "spread": "0.16 eV, or 54% of their mean size"}, "activation energy, with its formation, eV": {"r²SCAN": 2.93, "PBEsol": 3.21, "RPBE": 2.84, "spread": "0.37 eV, or 12% of their mean size"}, "rates": {"r²SCAN unstable mode, i THz": 1.2, "r²SCAN Vineyard prefactor from form 1, in the fixed cell, THz": 0.25, "log10 of the passages over one such saddle each way, per second, over the number of defects in the lowest form": {"100 °C": {"r²SCAN": 7.4, "PBEsol": 6.2, "RPBE": 8.4, "spread": 2.2}, "300 °C": {"r²SCAN": 8.8, "PBEsol": 8.0, "RPBE": 9.5, "spread": 1.5}, "400 °C": {"r²SCAN": 9.2, "PBEsol": 8.5, "RPBE": 9.8, "spread": 1.3}}}, "log10 of the defect's own diffusion coefficient at 300 °C, in cm²/s": {"r²SCAN": -6.3, "PBEsol": -7.1, "RPBE": -5.7}, "log10 of δD, in cm³/s": {"100 °C": {"r²SCAN": -49.1, "PBEsol": -52.8, "RPBE": -47.9, "spread": 4.9}, "300 °C": {"r²SCAN": -35.3, "PBEsol": -37.7, "RPBE": -34.5, "spread": 3.2}, "400 °C": {"r²SCAN": -31.4, "PBEsol": -33.5, "RPBE": -30.8, "spread": 2.7}}, "limiting saddle, in r²SCAN": {"moving atoms": [{"element": "Zr", "off the straight line": 0.34, "neighbours": {"Si": "2 at 2.56", "Zr": "2 at 3.08"}, "Bader charge": 0.81, "moment": 1.28}], "structure": {"elements, in order": "Si8Zr8Si24Zr25", "positions": [[8.4603, -5.6534, 6.5], [4.7002, -1.8845, 6.5], [4.7002, 1.8845, 6.5], [12.2205, -1.8845, 6.5], [8.4603, -1.8845, 6.5], [8.4603, 1.8845, 6.5], [8.4603, 5.6534, 6.5], [12.2205, 1.8845, 6.5], [2.8201, 0.0, 7.1681], [6.5803, -3.769, 7.1681], [6.5803, 0.0, 7.1681], [6.5803, 3.769, 7.1681], [10.3404, -3.769, 7.1681], [10.3404, 0.0, 7.1681], [10.3404, 3.769, 7.1681], [14.1006, 0.0, 7.1681], [2.8201, -0.0001, 9.9265], [0.941, -0.0001, 11.539], [2.8202, 1.8568, 14.9298], [6.5803, -3.769, 9.9179], [4.6986, -3.762, 11.5549], [6.6026, -1.8871, 14.8866], [6.5856, -0.0001, 9.9134], [4.6992, -0.0001, 11.5391], [6.6025, 1.8872, 14.8866], [6.5803, 3.7689, 9.9179], [4.6987, 3.7619, 11.5551], [6.558, 5.6508, 14.8866], [10.3404, -3.7781, 9.9219], [8.4618, -3.7761, 11.5551], [10.3404, -1.9025, 14.8783], [10.3404, -0.0001, 9.9149], [8.4656, -0.0001, 11.5498], [10.3404, 1.9025, 14.8784], [10.3404, 3.778, 9.9217], [8.4618, 3.7759, 11.5549], [2.8201, -1.8569, 14.9292], [14.0953, 0.0, 9.9134], [12.2152, -0.0001, 11.5499], [6.5581, -5.6507, 14.8867], [8.457, -5.657, 9.2905], [2.8201, 1.8906, 12.1791], [0.8794, 0.0, 14.2991], [4.7037, -1.881, 9.2905], [6.5951, -1.8888, 12.1338], [4.7237, -3.7749, 14.3316], [4.7036, 1.8809, 9.2905], [6.5951, 1.8886, 12.1339], [4.7609, -0.0001, 14.2991], [12.2197, -1.8872, 9.2957], [6.5654, 5.6492, 12.1338], [4.7237, 3.7748, 14.3316], [8.4612, -1.8872, 9.2957], [10.3404, -1.8872, 12.1468], [8.4369, -3.7631, 14.3317], [8.4612, 1.887, 9.2956], [10.3404, 1.887, 12.1467], [8.4803, 0.0, 14.3333], [8.457, 5.657, 9.2904], [2.8201, -1.8908, 12.1789], [8.4368, 3.763, 14.3315], [12.2197, 1.887, 9.2957], [6.5654, -5.6493, 12.1339], [12.2006, 0.0, 14.3334], [2.8203, -0.0003, 16.6934]]}}}, "across [001]": {"the hops in one period of r²SCAN's route, each in some orientation and sense": [2, 1], "limiting hop": {"r²SCAN": 2, "PBEsol": 2, "RPBE": 2}, "migration barrier, eV": {"r²SCAN": 0.17, "PBEsol": 0.23, "RPBE": 0.09, "spread": "0.14 eV, or 87% of their mean size"}, "activation energy, with its formation, eV": {"r²SCAN": 2.8, "PBEsol": 3.05, "RPBE": 2.71, "spread": "0.35 eV, or 12% of their mean size"}, "rates": {"r²SCAN unstable mode, i THz": 0.7, "r²SCAN Vineyard prefactor from form 1, in the fixed cell, THz": 0.13, "log10 of the passages over one such saddle each way, per second, over the number of defects in the lowest form": {"100 °C": {"r²SCAN": 8.8, "PBEsol": 8.0, "RPBE": 9.9, "spread": 1.9}, "300 °C": {"r²SCAN": 9.6, "PBEsol": 9.1, "RPBE": 10.3, "spread": 1.2}, "400 °C": {"r²SCAN": 9.8, "PBEsol": 9.4, "RPBE": 10.5, "spread": 1.1}}}, "log10 of the defect's own diffusion coefficient at 300 °C, in cm²/s": {"r²SCAN": -5.5, "PBEsol": -6.0, "RPBE": -4.8}, "log10 of δD, in cm³/s": {"100 °C": {"r²SCAN": -47.7, "PBEsol": -51.0, "RPBE": -46.3, "spread": 4.7}, "300 °C": {"r²SCAN": -34.5, "PBEsol": -36.6, "RPBE": -33.6, "spread": 3.0}, "400 °C": {"r²SCAN": -30.8, "PBEsol": -32.6, "RPBE": -30.0, "spread": 2.6}}, "limiting saddle, in r²SCAN": {"moving atoms": [{"element": "Zr", "off the straight line": 0.21, "neighbours": {"Si": "2 at 2.55", "Zr": "2 at 3.08"}, "Bader charge": 0.81, "moment": 1.21}], "structure": {"elements, in order": "Si8Zr8Si24Zr25", "positions": [[8.4603, -5.6534, 6.5], [4.7002, -1.8845, 6.5], [4.7002, 1.8845, 6.5], [12.2205, -1.8845, 6.5], [8.4603, -1.8845, 6.5], [8.4603, 1.8845, 6.5], [8.4603, 5.6534, 6.5], [12.2205, 1.8845, 6.5], [2.8201, 0.0, 7.1681], [6.5803, -3.769, 7.1681], [6.5803, 0.0, 7.1681], [6.5803, 3.769, 7.1681], [10.3404, -3.769, 7.1681], [10.3404, 0.0, 7.1681], [10.3404, 3.769, 7.1681], [14.1006, 0.0, 7.1681], [2.8217, 0.0076, 9.9195], [0.9402, 0.018, 11.539], [2.7959, 1.8844, 14.9223], [6.5788, -3.7765, 9.9195], [4.7004, -3.7709, 11.5527], [6.5809, -1.8588, 14.8862], [6.579, -0.0016, 9.915], [4.7003, 0.0019, 11.5527], [6.56, 1.8845, 14.8769], [6.579, 3.7705, 9.915], [4.7003, 3.767, 11.5527], [6.5808, 5.6277, 14.8862], [10.342, -3.7765, 9.9195], [8.4605, -3.787, 11.539], [10.3401, -1.8588, 14.8863], [10.3418, -0.0016, 9.915], [8.4605, 0.0009, 11.5477], [10.361, 1.8845, 14.8769], [10.3418, 3.7705, 9.915], [8.4605, 3.768, 11.5477], [2.8198, -1.9102, 14.8862], [14.0991, 0.0076, 9.9195], [12.2207, 0.0019, 11.5527], [6.605, -5.6534, 14.9226], [8.4604, -5.6534, 9.2916], [2.8337, 1.8845, 12.1764], [0.9401, -0.0587, 14.2909], [4.7002, -1.8845, 9.2936], [6.5739, -1.8802, 12.1379], [4.6883, -3.7484, 14.3282], [4.6995, 1.8845, 9.295], [6.5823, 1.8845, 12.1392], [4.7124, -0.0206, 14.3282], [12.2205, -1.8845, 9.2936], [6.5739, 5.6491, 12.1378], [4.7124, 3.7895, 14.3281], [8.4604, -1.891, 9.3005], [10.3471, -1.8801, 12.1379], [8.4605, -3.7103, 14.2908], [8.4604, 1.8845, 9.2952], [10.3388, 1.8845, 12.1392], [8.4605, 0.0218, 14.3384], [8.4604, 5.6599, 9.3005], [2.8268, -1.8888, 12.1379], [8.4605, 3.7471, 14.3384], [12.2213, 1.8845, 9.295], [6.567, -5.6534, 12.1765], [12.2086, -0.0206, 14.3282], [0.9407, 1.8845, 16.6785]]}}}}, "for reference, copper's adatom on (111), calculated alike": {"migration barrier, eV": {"r²SCAN": 0.05, "PBEsol": 0.05, "RPBE": 0.05}, "activation energy, with its formation, eV": {"r²SCAN": 0.94, "PBEsol": 0.99, "RPBE": 0.75}}, "doubts": ["Some of these results are doubtful; see the notes after them."], "notes_on_the_results": {"doubts": ["The search found other magnetic states, lower by up to 0.36 eV in r²SCAN, 0.15 eV in PBEsol and 0.19 eV in RPBE. Their energies are used, but their structures weren't relaxed again. r²SCAN tends to overstate metals' magnetism."]}, "run_times": ["r²SCAN relaxation of the crystal, and its stresses in each functional, in the DFT code (4 atoms): 122 s on 16 vCPUs (AMD EPYC).", "r²SCAN relaxation of the clean face in the DFT code (8 atoms): 14 s on 16 vCPUs (Intel Xeon).", "r²SCAN relaxation, 5 runs (64 to 65 atoms): 9 to 13 s each on one H100.", "r²SCAN single point, with a search for lower electronic states, in the DFT code, 6 runs (64 to 65 atoms): 276 to 415 s each on 16 vCPUs (AMD EPYC, Intel Xeon).", "PBEsol single point, with a search for lower electronic states, in the DFT code (64 atoms): 13 s on one H100.", "RPBE single point, with a search for lower electronic states, in the DFT code (64 atoms): 15 s on one H100.", "r²SCAN vibrations in the DFT code (64 atoms): 23 s on one H100.", "search for forms and paths on a learned potential (65 atoms): 284 s on 16 vCPUs (AMD EPYC).", "r²SCAN single points on proposed structures in the DFT code (65 atoms): 107 s on 16 vCPUs (AMD EPYC).", "r²SCAN climbing-image elastic band in the DFT code, 3 runs (65 atoms): 278 to 1,986 s each on 16 vCPUs (AMD EPYC, Intel Xeon).", "r²SCAN climbing-image elastic band in the DFT code, 3 runs (65 atoms): 31 to 39 s each on one H100.", "r²SCAN relaxation (65 atoms): 76 s on 16 vCPUs (Intel Xeon).", "PBEsol single point, with a search for lower electronic states, in the DFT code, 5 runs (65 atoms): 105 to 260 s each on 16 vCPUs (AMD EPYC, Intel Xeon).", "RPBE single point, with a search for lower electronic states, in the DFT code, 5 runs (65 atoms): 114 to 417 s each on 16 vCPUs (AMD EPYC, Intel Xeon).", "r²SCAN vibrations, for some of the atoms, in the DFT code, 2 runs (65 atoms): 59 to 86 s each on one H100.", "r²SCAN vibrations, for some of the atoms, in the DFT code, 6 runs (65 atoms): 996 to 2,409 s each on 16 vCPUs (AMD EPYC, Intel Xeon)."]}